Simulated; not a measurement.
{"formula": "Ag2ZrF7", "space_group": "C2/c", "property": "dielectric response", "method": {"name": "r²SCAN finite displacements for the vibrations and the Born charges, by forces and Berry phases, and HSE06 perturbation theory for the electronic permittivity, at 0 K, in its magnetic order", "program": "dft", "known_error": "In our tests of this method on magnetic insulators in which HSE06 gave a value, most of them with a U, the electronic permittivity was typically 5% from the measured one (12 crystals, whose mean errors reached 10%), and the static one typically 7% (15, many measured at room temperature, whose mean errors reached 21%), but no tested crystal had a moment on a 4d or 5d metal."}, "notes": ["Perturbation theory here doesn't take r²SCAN with spin, so the electronic permittivity is HSE06's, on the same structure.", "The indices and the reflectance, at normal incidence, hold well below the gap and above the vibrations, and the polarisability is by Clausius and Mossotti's relation. A single permittivity is a mean over directions, and the single index and the reflectance follow from the mean electronic permittivity. The principal indices are listed lowest first, and the birefringence is their spread.", "Tensors have x along a and y in the plane of a and b, and a Born tensor is that of the atom at its site's listed position, with a row for each direction of the field. An element's sites are numbered in the structure's order.", "The listed frequencies are harmonic, at Γ and transverse, with each degenerate set given once. Stability away from Γ wasn't calculated.", "The remaining notes are on the crystal's structure and ground state.", "r²SCAN can choose the wrong magnetic order, or give one to a crystal that really has none."], "caution": "Some of these results are doubtful; see the notes after them.", "structure": {"cell": {"a": 11.917, "b": 6.282, "c": 7.421, "beta": 120.16}, "sites": [["Ag", "8f", 0.1642, -0.004, 0.228], ["Zr", "4e", 0, 0.5062, 0.25], ["F", "4e", 0, 0.8852, 0.25], ["F", "8f", 0.076, 0.3576, 0.0548], ["F", "8f", 0.1218, 0.2631, 0.4207], ["F", "8f", 0.1845, 0.3681, 0.8259]], "relaxed_in": "r²SCAN", "starting_structure": "a calculated one from the Alexandria database"}, "values": {"static_permittivity": 15.6, "electronic_permittivity": 5.51, "ionic_permittivity": 10.0, "refractive_index": 2.35, "principal_refractive_indices": [1.667, 1.804, 3.241], "birefringence": 1.574, "reflectance_below_the_gap": 0.162, "electronic_polarisability_Å3_per_formula_unit": 17.2, "static_permittivity_tensor": [[21.4, 0, -1.6], [0, 9.5, 0], [-1.6, 0, 15.8]], "electronic_permittivity_tensor": [[10.5, 0, -0.63], [0, 3.25, 0], [-0.63, 0, 2.83]], "born_charges_e": [{"site": "Ag", "mean": 1.68, "tensor": [[1.39, -0.03, -0.13], [0.26, 2.06, 0.01], [-0.05, 0.02, 1.6]]}, {"site": "Zr", "mean": 5.1, "tensor": [[5.31, 0, -0.19], [0, 4.94, 0], [-0.27, 0, 5.06]]}, {"site": "F1", "mean": -0.07, "tensor": [[1.67, 0, 0.08], [0, -1.26, 0], [-0.13, 0, -0.63]]}, {"site": "F2", "mean": -1.33, "tensor": [[-1.16, -0.36, 0.61], [0.08, -1.07, 0.24], [0.35, 0.3, -1.75]]}, {"site": "F3", "mean": -1.2, "tensor": [[-0.68, -0.37, -0.08], [0.45, -1.65, 0.4], [-0.12, 0.48, -1.28]]}, {"site": "F4", "mean": -1.67, "tensor": [[-3.04, -0.88, -0.35], [0.16, -1.18, -0.03], [0.02, 0.04, -0.78]]}], "infrared_active_frequencies_cm-1": [54, 63, 78, 124, 126, 138, 153, 161, 191, 193, 206, 234, 239, 267, 275, 293, 311, 321, 339, 350, 351, 379, 387, 397, 400, 417, 530], "permittivity_that_each_adds": [0.02, 2.6, 1.21, 0.1, 0.05, 0.37, 0.13, 0.32, 0.04, 0.61, 0.89, 0.2, 0.31, 0.12, 0.19, 0.02, 0.56, 0.01, 0.54, 0.75, 0.08, 0.03, 0.21, 0.26, 0.37, 0.05, 0.02], "other_optical_frequencies_cm-1": [40, 51, 59, 73, 114, 130, 134, 152, 170, 178, 180, 205, 216, 236, 243, 267, 285, 293, 315, 321, 349, 355, 378, 384, 407, 414, 415, 426, 445, 508], "highest_polar_longitudinal_frequency_cm-1": 544}, "ground_state": {"method": "r²SCAN", "program": "dft", "energy_above_hull_meV_per_atom": 16, "magnetic_order": "ferromagnetic", "kind_of_order_is_decided_in_this_method": false}, "notes_on_the_results": {"notes": ["For one entry of the Born tensor of the site F1, r²SCAN gives 1.67 e and HSE06 gives 4.02 e. So large a difference is rare in our runs, and either calculation's Born charges may be far off, as may any figure that rests on them.", "Of the 10.0 that the ions add to the mean permittivity, 2.60 comes from the vibration at 63 cm⁻¹ (kinetic energy 50% Ag, 28% F and 22% Zr), 1.21 from that at 78 cm⁻¹ (58% F and 34% Ag) and 0.89 from that at 206 cm⁻¹ (71% F and 28% Zr). The polar vibrations' mean frequency, weighted by what each adds and taken over inverse squares, is 102 cm⁻¹.", "The lowest optical vibration's kinetic energy is 97% Ag, and the highest one's 99% F.", "Where the gap without exact exchange is narrow or closed, as it is here, HSE06's electronic permittivity can be far off.", "Whether it has a gap depends on its magnetic state, since it is a metal in at least one other that was tried.", "The structure's symmetry forbids piezoelectricity.", "For comparison, the crystal was relaxed again and calculated wholly in PBEsol, with a U of 5 eV on Ag. Its volume there is 0.8% larger. Its gap on the k-mesh is then 0.22 eV. That gives a mean electronic permittivity of 8.87 and a static one of 36.8, with the lowest vibration at 13i cm⁻¹. That relaxation, and any run in PBEsol with phonons or Berry phases, count in this record's times, but not in its values.", "The remaining notes are on the crystal's structure and ground state.", "The magnetic order is undecided, since the lowest states are too close to rank with confidence.", "The gap depends on the order: in r²SCAN and on the same k-points, another state, with opposed spins and no net moment, has a gap that is 0.12 eV wider.", "Without a U, the gap in r²SCAN of a compound with moments on an open d shell can be several times too narrow."]}, "run_times": {"this_property": ["r²SCAN finite-difference Γ-point phonons with their ground state (20 atoms, 180 k-points, spin-polarised): 14 min on 16 vCPUs (AMD EPYC).", "r²SCAN single point with Berry-phase polarisation, 31 runs (20 atoms, 180 k-points, spin-polarised): 20 to 80 s each on 16 vCPUs, summing to 28 min.", "HSE06 single point (20 atoms, 36 k-points, spin-polarised): 53 s on 16 vCPUs (Intel Xeon).", "HSE06 DFPT permittivity and Born charges with their ground state (20 atoms, 36 k-points, further k-points of its own for the field's response, spin-polarised): 13 min on 32 vCPUs (AMD EPYC).", "PBEsol+U single point, 4 runs (20 atoms, spin-polarised): from 7 s (3×3×3 k-mesh, light settings) to 16 s (36 k-points) on 4 vCPUs (AMD EPYC), summing to 45 s.", "PBEsol+U single point, 2 runs (20 atoms, spin-polarised): 15 s (6×6×6 k-mesh) and 16 s (180 k-points) on 16 vCPUs (AMD EPYC).", "PBEsol+U search for the lowest filling of the orbitals, 2 runs (20 atoms, 16 k-points, spin-polarised, light settings): 6 to 7 s each on 4 vCPUs (AMD EPYC).", "PBEsol+U relaxation (20 atoms, 72 k-points, spin-polarised, 7 steps): 22 s on 16 vCPUs (AMD EPYC).", "PBEsol+U single point with band energies, 2 runs (20 atoms, 180 k-points, spin-polarised): 15 s (bands at 10 k-points) and 32 s (bands at 157 k-points) on 16 vCPUs (AMD EPYC).", "PBEsol+U DFPT Γ-point phonons, permittivity and Born charges with their ground state (20 atoms, 180 k-points, further k-points of its own for the field's response, spin-polarised): 7.2 min on 16 vCPUs (AMD EPYC).", "Together these used 21 vCPU-hours."]}}